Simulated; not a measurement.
{"series": "the dangling bonds of one stack, in a stack of SiO₂ on Si(001) (model 4)", "what_changes": "its site", "about": "These values are gathered from the members' own records, and the series may have further members that aren't given here. A pair of members is compared in the methods that have both. The methods disagree on it if two put it in opposite orders, each by more than any stated margin, and it's otherwise too close to tell if one is within that margin. Signs are counted likewise. A percentage is null where the mean size is within the margin. Agreement between methods doesn't show that they're right.", "quantities": [{"quantity": "the level 0/−1, in eV over the valence edge of Si", "methods_and_checks": ["Plane-wave PAW DFT, with waves that fade out about a cutoff of 510 eV and end at 561, the one k-point (¼, ¼, ¼) and 0.01 eV of Gaussian smearing. The meta-GGA r²SCAN and the screened hybrid HSE06 each relaxed all the atoms, at a fixed lattice. Each cell is a periodic stack of 200 to 350 atoms or so, and a charge's images are corrected for in a model of layered dielectrics. Each charge has the lowest form that a search found near that site with the charge kept at the defect. Where a level lies outside the stack's gap, one of its charges is only metastable, and may lie several eV over a form that gives its carrier to the bands. A layer's band edges are calculated apart, in the same functional on a k-mesh, and lined up by the potential at its inner atoms. They are the bulk material's, and lack a thin layer's confinement, though a monolayer's are those of the lone sheet. A crystal's have r²SCAN's shift from spin–orbit coupling, which nothing else has, and a glass's lie in the tails of its bands. Against 10 measured levels of dangling bonds at Si and SiC under SiO₂, HSE06 was 0.58 eV off on average (28% of the gap). That failed our check, as it did no better between like cases than predicting no change. On Si its +1/0 levels were on average 0.31 eV too low (28%), and its 0/−1 levels 0.13 eV too high (12%). On SiC those of a C adatom over a second-layer C, which may not be the measured centre, were 2.01 eV too high (62%). Against 46 measured levels of main-group defects in bulk crystals, placed in the middle of such stacks' channels, HSE06 gave a value for 43, and was 0.13 eV off on average (7% of the gap). That missed our marks, but beat predicting no change between like cases. Against 24 measured levels of transition metals placed likewise, HSE06 was 0.18 eV off on average (13% of the gap). That passed our check. Against 9 measured levels in insulators, which are less surely assigned, HSE06 gave a value for 7, and was 0.54 eV off on average (8% of the insulator's calculated gap), mostly too low. That missed our marks, but beat predicting no change between like cases. Against 36 measured valence offsets at insulators, HSE06 was 0.73 eV off on average (36% of their size), mostly too low. That missed our marks, but beat predicting no change between like cases. HSE06's isotropic hyperfine couplings were a median of 22% from 9 measured ones. That missed our marks, but beat predicting no change between like cases."], "members": [{"member": "a dangling bond on O, backed by one Si, 3.4 Å into the amorphous SiO₂ from interface 2, Si(001) under SiO₂ (at H130)", "note": "In a cell of twice the area, charge 0 didn't stay at the defect or gave no result, so it may be bound only by the small cell.", "HSE06": -0.93, "HISS": -0.79, "TASK": -0.49}, {"member": "a dangling bond on O, backed by one Si, 7.4 Å into the amorphous SiO₂ from interface 1, Si(001) under SiO₂ (at H126)", "HSE06": 0.01, "HISS": 0.31, "TASK": -0.43}, {"member": "a dangling bond on Si, backed by three O, 3.3 Å into the amorphous SiO₂ from interface 1, Si(001) under SiO₂ (at H128)", "HSE06": 2.1, "HISS": 2.53, "TASK": 2.04}, {"member": "a dangling bond on Si, backed by three O, 3.8 Å into the amorphous SiO₂ from interface 1, Si(001) under SiO₂ (at H124)", "HSE06": 2.09, "HISS": 2.53, "TASK": 2.01}, {"member": "a dangling bond on Si, backed by three Si (a centre of the Pb family), 1.3 Å into the Si from interface 1, Si(001) under SiO₂ (at H119)", "HSE06": 0.99, "HISS": 1.34, "TASK": 0.8, "r²SCAN": 0.73}, {"member": "a dangling bond on Si, backed by three Si (a model of the Pb1 centre), 0.8 Å into the Si from interface 2, Si(001) under SiO₂ (at H122)", "HSE06": 1.02, "HISS": 1.36, "TASK": 0.83, "r²SCAN": 0.79}], "agreement": {"margin": 0.05, "HISS against HSE06": {"on_each_member's_sign": {"agree": 5, "disagree": 0, "too_close_to_tell": 1}, "on_each_pair's_order": {"agree": 13, "disagree": 0, "too_close_to_tell": 2}, "mean_difference": 0.333, "mean_absolute_difference_as_percent_of_the_mean_size": 28.0, "mean_absolute_difference_in_changes_between_members_as_percent_of_their_mean_size": 8.9}, "TASK against HSE06": {"on_each_member's_sign": {"agree": 5, "disagree": 0, "too_close_to_tell": 1}, "on_each_pair's_order": {"agree": 13, "disagree": 0, "too_close_to_tell": 2}, "mean_difference": -0.0867, "mean_absolute_difference_as_percent_of_the_mean_size": 19.6, "mean_absolute_difference_in_changes_between_members_as_percent_of_their_mean_size": 22.9}, "r²SCAN against HSE06": {"on_each_member's_sign": {"agree": 2, "disagree": 0}, "on_each_pair's_order": {"agree": 0, "disagree": 0, "too_close_to_tell": 1}, "mean_difference": -0.245, "mean_absolute_difference_as_percent_of_the_mean_size": 24.4, "mean_absolute_difference_in_changes_between_members_as_percent_of_their_mean_size": null}}}, {"quantity": "the formation energy of charge 0, in eV, from the site with its H, with atoms exchanged with their elements", "methods_and_checks": ["Plane-wave PAW DFT, with waves that fade out about a cutoff of 510 eV and end at 561, the one k-point (¼, ¼, ¼) and 0.01 eV of Gaussian smearing. The meta-GGA r²SCAN and the screened hybrid HSE06 each relaxed all the atoms, at a fixed lattice. Each cell is a periodic stack of 200 to 350 atoms or so, and a charge's images are corrected for in a model of layered dielectrics. Each charge has the lowest form that a search found near that site with the charge kept at the defect. Where a level lies outside the stack's gap, one of its charges is only metastable, and may lie several eV over a form that gives its carrier to the bands. A layer's band edges are calculated apart, in the same functional on a k-mesh, and lined up by the potential at its inner atoms. They are the bulk material's, and lack a thin layer's confinement, though a monolayer's are those of the lone sheet. A crystal's have r²SCAN's shift from spin–orbit coupling, which nothing else has, and a glass's lie in the tails of its bands. Against 10 measured levels of dangling bonds at Si and SiC under SiO₂, HSE06 was 0.58 eV off on average (28% of the gap). That failed our check, as it did no better between like cases than predicting no change. On Si its +1/0 levels were on average 0.31 eV too low (28%), and its 0/−1 levels 0.13 eV too high (12%). On SiC those of a C adatom over a second-layer C, which may not be the measured centre, were 2.01 eV too high (62%). Against 46 measured levels of main-group defects in bulk crystals, placed in the middle of such stacks' channels, HSE06 gave a value for 43, and was 0.13 eV off on average (7% of the gap). That missed our marks, but beat predicting no change between like cases. Against 24 measured levels of transition metals placed likewise, HSE06 was 0.18 eV off on average (13% of the gap). That passed our check. Against 9 measured levels in insulators, which are less surely assigned, HSE06 gave a value for 7, and was 0.54 eV off on average (8% of the insulator's calculated gap), mostly too low. That missed our marks, but beat predicting no change between like cases. Against 36 measured valence offsets at insulators, HSE06 was 0.73 eV off on average (36% of their size), mostly too low. That missed our marks, but beat predicting no change between like cases. HSE06's isotropic hyperfine couplings were a median of 22% from 9 measured ones. That missed our marks, but beat predicting no change between like cases."], "members": [{"member": "a dangling bond on O, backed by one Si, 3.4 Å into the amorphous SiO₂ from interface 2, Si(001) under SiO₂ (at H130)", "note": "In a cell of twice the area, charge 0 didn't stay at the defect or gave no result, so it may be bound only by the small cell.", "HSE06": 3.21, "HISS": 3.25}, {"member": "a dangling bond on O, backed by one Si, 7.4 Å into the amorphous SiO₂ from interface 1, Si(001) under SiO₂ (at H126)", "HSE06": 3.27, "HISS": 3.29}, {"member": "a dangling bond on Si, backed by three O, 3.3 Å into the amorphous SiO₂ from interface 1, Si(001) under SiO₂ (at H128)", "HSE06": 1.97, "HISS": 2.04, "r²SCAN": 1.91}, {"member": "a dangling bond on Si, backed by three O, 3.8 Å into the amorphous SiO₂ from interface 1, Si(001) under SiO₂ (at H124)", "HSE06": 2.0, "HISS": 2.07, "r²SCAN": 1.94}, {"member": "a dangling bond on Si, backed by three Si (a centre of the Pb family), 1.3 Å into the Si from interface 1, Si(001) under SiO₂ (at H119)", "HSE06": 1.16, "HISS": 1.22, "r²SCAN": 1.11}, {"member": "a dangling bond on Si, backed by three Si (a model of the Pb1 centre), 0.8 Å into the Si from interface 2, Si(001) under SiO₂ (at H122)", "HSE06": 1.08, "HISS": 1.15, "r²SCAN": 1.0}], "agreement": {"margin": 0.05, "all methods": {"on_each_member's_sign": {"agree": 6, "disagree": 0}, "on_each_pair's_order": {"agree": 13, "disagree": 0, "too_close_to_tell": 2}}, "HISS against HSE06": {"on_each_member's_sign": {"agree": 6, "disagree": 0}, "on_each_pair's_order": {"agree": 13, "disagree": 0, "too_close_to_tell": 2}, "mean_difference": 0.055, "mean_absolute_difference_as_percent_of_the_mean_size": 2.6, "mean_absolute_difference_in_changes_between_members_as_percent_of_their_mean_size": 2.0}, "r²SCAN against HSE06": {"on_each_member's_sign": {"agree": 4, "disagree": 0}, "on_each_pair's_order": {"agree": 5, "disagree": 0, "too_close_to_tell": 1}, "mean_difference": -0.0625, "mean_absolute_difference_as_percent_of_the_mean_size": 4.0, "mean_absolute_difference_in_changes_between_members_as_percent_of_their_mean_size": 2.5}}}, {"quantity": "the formation energy of charge −1, in eV, from the site with its H, with atoms exchanged with their elements and the Fermi level at the valence edge of Si", "methods_and_checks": ["Plane-wave PAW DFT, with waves that fade out about a cutoff of 510 eV and end at 561, the one k-point (¼, ¼, ¼) and 0.01 eV of Gaussian smearing. The meta-GGA r²SCAN and the screened hybrid HSE06 each relaxed all the atoms, at a fixed lattice. Each cell is a periodic stack of 200 to 350 atoms or so, and a charge's images are corrected for in a model of layered dielectrics. Each charge has the lowest form that a search found near that site with the charge kept at the defect. Where a level lies outside the stack's gap, one of its charges is only metastable, and may lie several eV over a form that gives its carrier to the bands. A layer's band edges are calculated apart, in the same functional on a k-mesh, and lined up by the potential at its inner atoms. They are the bulk material's, and lack a thin layer's confinement, though a monolayer's are those of the lone sheet. A crystal's have r²SCAN's shift from spin–orbit coupling, which nothing else has, and a glass's lie in the tails of its bands. Against 10 measured levels of dangling bonds at Si and SiC under SiO₂, HSE06 was 0.58 eV off on average (28% of the gap). That failed our check, as it did no better between like cases than predicting no change. On Si its +1/0 levels were on average 0.31 eV too low (28%), and its 0/−1 levels 0.13 eV too high (12%). On SiC those of a C adatom over a second-layer C, which may not be the measured centre, were 2.01 eV too high (62%). Against 46 measured levels of main-group defects in bulk crystals, placed in the middle of such stacks' channels, HSE06 gave a value for 43, and was 0.13 eV off on average (7% of the gap). That missed our marks, but beat predicting no change between like cases. Against 24 measured levels of transition metals placed likewise, HSE06 was 0.18 eV off on average (13% of the gap). That passed our check. Against 9 measured levels in insulators, which are less surely assigned, HSE06 gave a value for 7, and was 0.54 eV off on average (8% of the insulator's calculated gap), mostly too low. That missed our marks, but beat predicting no change between like cases. Against 36 measured valence offsets at insulators, HSE06 was 0.73 eV off on average (36% of their size), mostly too low. That missed our marks, but beat predicting no change between like cases. HSE06's isotropic hyperfine couplings were a median of 22% from 9 measured ones. That missed our marks, but beat predicting no change between like cases."], "members": [{"member": "a dangling bond on O, backed by one Si, 3.4 Å into the amorphous SiO₂ from interface 2, Si(001) under SiO₂ (at H130)", "note": "In a cell of twice the area, charge 0 didn't stay at the defect or gave no result, so it may be bound only by the small cell.", "HSE06": 2.28, "HISS": 2.46, "r²SCAN": 1.97}, {"member": "a dangling bond on O, backed by one Si, 7.4 Å into the amorphous SiO₂ from interface 1, Si(001) under SiO₂ (at H126)", "HSE06": 3.28, "HISS": 3.6, "r²SCAN": 2.88}, {"member": "a dangling bond on Si, backed by three O, 3.3 Å into the amorphous SiO₂ from interface 1, Si(001) under SiO₂ (at H128)", "HSE06": 4.06, "HISS": 4.57}, {"member": "a dangling bond on Si, backed by three O, 3.8 Å into the amorphous SiO₂ from interface 1, Si(001) under SiO₂ (at H124)", "HSE06": 4.09, "HISS": 4.6}, {"member": "a dangling bond on Si, backed by three Si (a centre of the Pb family), 1.3 Å into the Si from interface 1, Si(001) under SiO₂ (at H119)", "HSE06": 2.15, "HISS": 2.56, "r²SCAN": 1.83}, {"member": "a dangling bond on Si, backed by three Si (a model of the Pb1 centre), 0.8 Å into the Si from interface 2, Si(001) under SiO₂ (at H122)", "HSE06": 2.1, "HISS": 2.51, "r²SCAN": 1.79}], "agreement": {"margin": 0.05, "all methods": {"on_each_member's_sign": {"agree": 6, "disagree": 0}, "on_each_pair's_order": {"agree": 11, "disagree": 1, "too_close_to_tell": 3}}, "HISS against HSE06": {"on_each_member's_sign": {"agree": 6, "disagree": 0}, "on_each_pair's_order": {"agree": 11, "disagree": 1, "too_close_to_tell": 3}, "mean_difference": 0.39, "mean_absolute_difference_as_percent_of_the_mean_size": 13.0, "mean_absolute_difference_in_changes_between_members_as_percent_of_their_mean_size": 13.3}, "r²SCAN against HSE06": {"on_each_member's_sign": {"agree": 4, "disagree": 0}, "on_each_pair's_order": {"agree": 5, "disagree": 0, "too_close_to_tell": 1}, "mean_difference": -0.335, "mean_absolute_difference_as_percent_of_the_mean_size": 13.7, "mean_absolute_difference_in_changes_between_members_as_percent_of_their_mean_size": 7.6}}}, {"quantity": "the level +1/0, in eV over the valence edge of Si", "methods_and_checks": ["Plane-wave PAW DFT, with waves that fade out about a cutoff of 510 eV and end at 561, the one k-point (¼, ¼, ¼) and 0.01 eV of Gaussian smearing. The meta-GGA r²SCAN and the screened hybrid HSE06 each relaxed all the atoms, at a fixed lattice. Each cell is a periodic stack of 200 to 350 atoms or so, and a charge's images are corrected for in a model of layered dielectrics. Each charge has the lowest form that a search found near that site with the charge kept at the defect. Where a level lies outside the stack's gap, one of its charges is only metastable, and may lie several eV over a form that gives its carrier to the bands. A layer's band edges are calculated apart, in the same functional on a k-mesh, and lined up by the potential at its inner atoms. They are the bulk material's, and lack a thin layer's confinement, though a monolayer's are those of the lone sheet. A crystal's have r²SCAN's shift from spin–orbit coupling, which nothing else has, and a glass's lie in the tails of its bands. Against 10 measured levels of dangling bonds at Si and SiC under SiO₂, HSE06 was 0.58 eV off on average (28% of the gap). That failed our check, as it did no better between like cases than predicting no change. On Si its +1/0 levels were on average 0.31 eV too low (28%), and its 0/−1 levels 0.13 eV too high (12%). On SiC those of a C adatom over a second-layer C, which may not be the measured centre, were 2.01 eV too high (62%). Against 46 measured levels of main-group defects in bulk crystals, placed in the middle of such stacks' channels, HSE06 gave a value for 43, and was 0.13 eV off on average (7% of the gap). That missed our marks, but beat predicting no change between like cases. Against 24 measured levels of transition metals placed likewise, HSE06 was 0.18 eV off on average (13% of the gap). That passed our check. Against 9 measured levels in insulators, which are less surely assigned, HSE06 gave a value for 7, and was 0.54 eV off on average (8% of the insulator's calculated gap), mostly too low. That missed our marks, but beat predicting no change between like cases. Against 36 measured valence offsets at insulators, HSE06 was 0.73 eV off on average (36% of their size), mostly too low. That missed our marks, but beat predicting no change between like cases. HSE06's isotropic hyperfine couplings were a median of 22% from 9 measured ones. That missed our marks, but beat predicting no change between like cases."], "members": [{"member": "a dangling bond on Si, backed by three O, 3.3 Å into the amorphous SiO₂ from interface 1, Si(001) under SiO₂ (at H128)", "HSE06": 0.83, "HISS": 0.96, "TASK": 0.48, "r²SCAN": 0.47}, {"member": "a dangling bond on Si, backed by three O, 3.8 Å into the amorphous SiO₂ from interface 1, Si(001) under SiO₂ (at H124)", "HSE06": 1.26, "HISS": 1.44, "TASK": 0.74, "r²SCAN": 0.85}, {"member": "a dangling bond on Si, backed by three Si (a centre of the Pb family), 1.3 Å into the Si from interface 1, Si(001) under SiO₂ (at H119)", "HSE06": -0.16, "HISS": -0.07, "TASK": -0.4}, {"member": "a dangling bond on Si, backed by three Si (a model of the Pb1 centre), 0.8 Å into the Si from interface 2, Si(001) under SiO₂ (at H122)", "HSE06": -0.07, "HISS": 0.01, "TASK": -0.39, "r²SCAN": -0.29}], "agreement": {"margin": 0.05, "HISS against HSE06": {"on_each_member's_sign": {"agree": 3, "disagree": 0, "too_close_to_tell": 1}, "on_each_pair's_order": {"agree": 6, "disagree": 0}, "mean_difference": 0.12, "mean_absolute_difference_as_percent_of_the_mean_size": 20.7, "mean_absolute_difference_in_changes_between_members_as_percent_of_their_mean_size": 6.6}, "TASK against HSE06": {"on_each_member's_sign": {"agree": 4, "disagree": 0}, "on_each_pair's_order": {"agree": 5, "disagree": 0, "too_close_to_tell": 1}, "mean_difference": -0.357, "mean_absolute_difference_as_percent_of_the_mean_size": 61.6, "mean_absolute_difference_in_changes_between_members_as_percent_of_their_mean_size": 16.9}, "r²SCAN against HSE06": {"on_each_member's_sign": {"agree": 3, "disagree": 0}, "on_each_pair's_order": {"agree": 3, "disagree": 0}, "mean_difference": -0.33, "mean_absolute_difference_as_percent_of_the_mean_size": 45.8, "mean_absolute_difference_in_changes_between_members_as_percent_of_their_mean_size": 14.3}}}, {"quantity": "the formation energy of charge +1, in eV, from the site with its H, with atoms exchanged with their elements and the Fermi level at the valence edge of Si", "methods_and_checks": ["Plane-wave PAW DFT, with waves that fade out about a cutoff of 510 eV and end at 561, the one k-point (¼, ¼, ¼) and 0.01 eV of Gaussian smearing. The meta-GGA r²SCAN and the screened hybrid HSE06 each relaxed all the atoms, at a fixed lattice. Each cell is a periodic stack of 200 to 350 atoms or so, and a charge's images are corrected for in a model of layered dielectrics. Each charge has the lowest form that a search found near that site with the charge kept at the defect. Where a level lies outside the stack's gap, one of its charges is only metastable, and may lie several eV over a form that gives its carrier to the bands. A layer's band edges are calculated apart, in the same functional on a k-mesh, and lined up by the potential at its inner atoms. They are the bulk material's, and lack a thin layer's confinement, though a monolayer's are those of the lone sheet. A crystal's have r²SCAN's shift from spin–orbit coupling, which nothing else has, and a glass's lie in the tails of its bands. Against 10 measured levels of dangling bonds at Si and SiC under SiO₂, HSE06 was 0.58 eV off on average (28% of the gap). That failed our check, as it did no better between like cases than predicting no change. On Si its +1/0 levels were on average 0.31 eV too low (28%), and its 0/−1 levels 0.13 eV too high (12%). On SiC those of a C adatom over a second-layer C, which may not be the measured centre, were 2.01 eV too high (62%). Against 46 measured levels of main-group defects in bulk crystals, placed in the middle of such stacks' channels, HSE06 gave a value for 43, and was 0.13 eV off on average (7% of the gap). That missed our marks, but beat predicting no change between like cases. Against 24 measured levels of transition metals placed likewise, HSE06 was 0.18 eV off on average (13% of the gap). That passed our check. Against 9 measured levels in insulators, which are less surely assigned, HSE06 gave a value for 7, and was 0.54 eV off on average (8% of the insulator's calculated gap), mostly too low. That missed our marks, but beat predicting no change between like cases. Against 36 measured valence offsets at insulators, HSE06 was 0.73 eV off on average (36% of their size), mostly too low. That missed our marks, but beat predicting no change between like cases. HSE06's isotropic hyperfine couplings were a median of 22% from 9 measured ones. That missed our marks, but beat predicting no change between like cases."], "members": [{"member": "a dangling bond on Si, backed by three O, 3.3 Å into the amorphous SiO₂ from interface 1, Si(001) under SiO₂ (at H128)", "HSE06": 1.14, "HISS": 1.08, "r²SCAN": 1.44}, {"member": "a dangling bond on Si, backed by three O, 3.8 Å into the amorphous SiO₂ from interface 1, Si(001) under SiO₂ (at H124)", "HSE06": 0.74, "HISS": 0.63, "r²SCAN": 1.09}, {"member": "a dangling bond on Si, backed by three Si (a centre of the Pb family), 1.3 Å into the Si from interface 1, Si(001) under SiO₂ (at H119)", "HSE06": 1.32, "HISS": 1.29}, {"member": "a dangling bond on Si, backed by three Si (a model of the Pb1 centre), 0.8 Å into the Si from interface 2, Si(001) under SiO₂ (at H122)", "HSE06": 1.14, "HISS": 1.13, "r²SCAN": 1.29}], "agreement": {"margin": 0.05, "all methods": {"on_each_member's_sign": {"agree": 4, "disagree": 0}, "on_each_pair's_order": {"agree": 5, "disagree": 0, "too_close_to_tell": 1}}, "HISS against HSE06": {"on_each_member's_sign": {"agree": 4, "disagree": 0}, "on_each_pair's_order": {"agree": 5, "disagree": 0, "too_close_to_tell": 1}, "mean_difference": -0.0525, "mean_absolute_difference_as_percent_of_the_mean_size": 4.8, "mean_absolute_difference_in_changes_between_members_as_percent_of_their_mean_size": 19.0}, "r²SCAN against HSE06": {"on_each_member's_sign": {"agree": 3, "disagree": 0}, "on_each_pair's_order": {"agree": 2, "disagree": 0, "too_close_to_tell": 1}, "mean_difference": 0.267, "mean_absolute_difference_as_percent_of_the_mean_size": 26.5, "mean_absolute_difference_in_changes_between_members_as_percent_of_their_mean_size": 50.0}}}]}